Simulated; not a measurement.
{"formula": "PtTeCl2", "space_group": "P-1", "property": "band gap", "method": {"name": "HSE06, without phonons or spin–orbit coupling, but for the values that name the coupling", "program": "dft", "known_error": "We have no test on such crystals, and in our tests on nine compounds of Pd, Pt or Ir without moments, none an oxide, fluoride or chloride, HSE06 missed the measured gap by 0.3 eV on average, either way."}, "notes": ["HSE06's band edges were sought on its k-mesh, at points where the ground state's bands lie at or near their edges, and where its own levels pointed to a narrower gap. So a place that symmetry doesn't fix is usually taken from those bands, and is only rough.", "The change that spin–orbit coupling makes to the gap is from HSE06 made self-consistent with it.", "Coordinates of k are in the reciprocal axes of the conventional cell."], "structure": {"cell": {"a": 3.966, "b": 6.757, "c": 7.719, "alpha": 72.8, "beta": 84.68, "gamma": 83.41}, "sites": [["Pt", "2i", 0.2204, 0.2486, -0.0008], ["Te", "2i", 0.315, 0.9929, 0.8093], ["Cl", "2i", 0.1667, 0.4823, 0.1887], ["Cl", "2i", 0.3225, 0.784, 0.4368]], "relaxed_in": "r²SCAN+rVV10", "starting_structure": "a calculated one from the Alexandria database"}, "values": {"band_gap_eV": 1.83, "gap_type": "indirect", "valence_top_at": "near k = (0.18, −0.26, 0.13)", "conduction_bottom_at": "zone-boundary point k = (0.5, 0, 0)", "least_direct_gap_eV": 1.9, "least_direct_gap_at": "zone-boundary point k = (0.5, 0, 0)", "band_gap_with_spin_orbit_eV": 1.77, "least_direct_gap_with_spin_orbit_eV": 1.84}, "ground_state": {"method": "r²SCAN+rVV10", "program": "dft", "energy_above_hull_meV_per_atom": 1, "band_gap_eV": 1.3, "band_gap_with_spin_orbit_eV": 1.26, "magnetic_order": "none"}, "run_times": {"this_property": ["HSE06 single point with band energies, 2 runs (8 atoms): 11 s (24 k-points, bands at 1 k-point) and 20 s (84 k-points, bands at 9 k-points) on 16 vCPUs (Intel Xeon).", "HSE06+SOC single point with band energies (8 atoms, 24 k-points, bands at 1 k-point): 1.7 min on 16 vCPUs (Intel Xeon).", "Together these used 35 vCPU-minutes."]}}